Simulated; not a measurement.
{"formula": "LiRuBr6", "space_group": "C2/m", "property": "Bader charges", "method": {"name": "r²SCAN+rVV10, with Bader's analysis of the density", "program": "our DFT code", "known_error": "In our tests on over 100 crystals, our DFT code's and VASP's mean charges of an element differed by 0.01 e in the median, and by about 0.3 e at most, in perchlorates, where our DFT code's match a calculation with all the electrons."}, "notes": ["Sites are numbered by element in the order of the structure's list, and are given only where an element's atoms differ by 0.05 e or more.", "A Bader charge is not an oxidation state: in a salt it's usually smaller, and in an alloy it also counts how the atoms share the space.", "Our own script averages the atoms' charges, and gives any maximum of the density on a bond between two like atoms of a non-metal or metalloid to those atoms.", "The remaining notes are on the crystal's structure and ground state.", "Without a U, the gap in r²SCAN+rVV10 of a compound with moments on an open d shell can be several times too narrow.", "r²SCAN+rVV10 can choose the wrong magnetic order, or give one to a crystal that really has none."], "caution": "The crystal's structure or ground state is in some doubt; see the notes after the results.", "structure": {"cell": {"a": 6.527, "b": 10.972, "c": 6.409, "beta": 111.87}, "sites": [["Li", "2a", 0, 0, 0], ["Ru", "2d", 0, 0.5, 0.5], ["Br", "4i", 0.2708, 0, 0.7266], ["Br", "8j", 0.2359, 0.339, 0.7446]], "relaxed_in": "r²SCAN+rVV10", "starting_structure": "a calculated one from the Alexandria database"}, "values": {"mean_charges_e": {"Li": 0.9, "Ru": 1.19, "Br": -0.35}, "charges_of_unlike_sites_e": {"Br1": -0.3, "Br2": -0.37}, "mean_basin_volumes_Å3": {"Li": 3.8, "Ru": 13.5, "Br": 32.6}}, "ground_state": {"method": "r²SCAN+rVV10", "program": "our DFT code", "energy_above_hull_meV_per_atom": 43, "magnetic_order": "antiferromagnetic"}, "notes_on_the_results": {"notes": ["The remaining notes are on the crystal's structure and ground state.", "The ground state leaves out spin–orbit coupling, which is strong on Ru, and can change or remove the moments, and with them the order and any gap."]}, "run_times": {"this_property": ["Our DFT code, r²SCAN+rVV10 single point with Bader charges (16 atoms, 90 k-points, spin-polarised): 35 s on 16 vCPUs (Intel Xeon)."]}}